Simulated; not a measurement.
{"formula": "Pd2CuSb", "space_group": "Fm-3m", "property": "relaxed structure and formation energy", "method": {"name": "r²SCAN", "program": "dft", "known_error": "On compounds other than oxides and halides in our tests, it missed measured formation enthalpies by 0.06 eV per atom and volumes by 1.6% on average. Its competing phases and elements may have used any of our builds. Put on one zero, their energies agreed within 0.13 meV per atom in nine of ten, but about one magnetic run in fifty ended in another state."}, "notes": ["A learned potential took the relaxation's first steps, and DFT finished it. No distortion of lower symmetry was looked for, except any that an order of spins or orbitals brings, so the crystal may be unstable against one.", "The values with spin–orbit coupling rest on a further run, with no atom moved. All the others leave it out.", "The hull is built from a list of measured and predicted phases of these elements, in the same method. Most of those were relaxed by a learned potential and then loosely by DFT, which in a few left the potential's cell as it was.", "In our tests the cohesive energies of 22 transition metals missed by 0.4 eV per atom on average, and a compound carries its elements' errors in proportion.", "The states at the Fermi level are averaged over about 0.1 eV.", "The formation energy is relative to fcc Pd (ferromagnetic in r²SCAN, unlike the real metal; the moments lower that metal by about 10 meV per Pd atom), fcc Cu and rhombohedral Sb.", "Our list of phases has no other structure of this formula, so none was compared."], "values": {"formation_energy_eV_per_atom": -0.282, "energy_above_hull_meV_per_atom": 53, "cohesive_energy_eV_per_atom": 3.94, "band_gap_eV": 0.0, "states_at_fermi_level_per_eV_per_atom": 0.52, "unenhanced_sommerfeld_coefficient_mJ_per_K2_per_mol_of_atoms": 1.22, "density_g_per_cm3": 10.52, "volume_Å3_per_atom": 15.71, "magnetic_order": "none", "formation_energy_with_spin_orbit_eV_per_atom": -0.273, "band_gap_with_spin_orbit_eV": 0.0, "states_at_fermi_level_with_spin_orbit_per_eV_per_atom": 0.52, "dimensions_of_bonding": 3, "is_polar": false, "nearest_neighbours_Å": {"Pd–Cu": 2.73, "Pd–Sb": 2.73}, "neighbours": {"Pd": "4 Cu at 2.73 Å, 4 Sb at 2.73 Å and 6 Pd at 3.16 Å", "Cu": "8 Pd at 2.73 Å and 6 Sb at 3.16 Å", "Sb": "8 Pd at 2.73 Å and 6 Cu at 3.16 Å"}, "lowest_mixture_of_other_formulas": [{"formula": "Pd2Sb", "space_group": "Cmc2_1", "share_of_atoms": 0.75, "formation_energy_eV_per_atom": -0.446, "structure_is_from": "the Materials Project"}, {"formula": "Cu", "share_of_atoms": 0.25}], "energy_above_that_mixture_meV_per_atom": 53}, "structure": {"cell": {"a": 6.311}, "sites": [["Pd", "8c", 0.25, 0.25, 0.25], ["Cu", "4a", 0, 0, 0], ["Sb", "4b", 0.5, 0.5, 0.5]], "relaxed_in": "r²SCAN", "before_relaxation": {"source": "a calculated one from the Alexandria database", "space_group": "Fm-3m", "cell": {"a": 6.377}, "sites": [["Pd", "8c", 0.25, 0.25, 0.25], ["Cu", "4a", 0, 0, 0], ["Sb", "4b", 0.5, 0.5, 0.5]]}}, "notes_on_the_results": {"notes": ["No lower state came from starting with parallel spins."]}, "run_times": {"relaxation_and_ground_state": ["The learned potential PET-MAD, first guess at the structure, which DFT may not use (4 atoms): 12 s on 4 vCPUs (AMD EPYC).", "r²SCAN single point, 4 runs (4 atoms): from 5 s (5×5×5 k-mesh, spin-polarised) to 7 s (8×8×8 k-mesh, spin-polarised, light settings) on 4 vCPUs (AMD EPYC), summing to 23 s.", "r²SCAN relaxation, 2 runs (4 atoms): 5 s (9×9×9 k-mesh, 3 steps) and 13 s (15×15×15 k-mesh, 4 steps) on 4 vCPUs (AMD EPYC).", "r²SCAN single point with band energies (4 atoms, 9×9×9 k-mesh, bands at 132 k-points): 8 s on 4 vCPUs (AMD EPYC).", "r²SCAN single point with density of states (4 atoms, 13×13×13 k-mesh): 11 s on 4 vCPUs (AMD EPYC).", "r²SCAN+SOC single point with density of states (4 atoms, 13×13×13 k-mesh): 13 s on 16 vCPUs (AMD EPYC).", "Together these used 8.3 vCPU-minutes."]}}